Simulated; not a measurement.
{"formula": "LaPd4In2Sn", "space_group": "R-3m", "property": "optical response and colour of a metal", "method": {"name": "r²SCAN", "program": "dft", "known_error": "In our tests on 21 metals, its reflectance near 633 nm missed the measured one by 4 percentage points in the median, but by 19 to 28 in copper, TiN and AuAl₂, and in an earlier test by 38 in VN."}, "notes": ["The spectrum is that of independent particles, without local fields or spin–orbit coupling. The free electrons' damping isn't calculated, but taken as 0.1 eV. The transitions between bands are smeared by 0.1 eV, and their lifetimes, which would smooth peaks and dips, are left out.", "A reflectance is a flat surface's at normal incidence, and the colour is that of its mirror reflection in daylight. They and ε are means over polarisations. The film is free-standing and has that mean ε, and the sunlight is AM1.5G. The sphere is far smaller than the wavelength, and a value for a range is a mean over photon energy. The dip is the lowest clear local minimum from 390 to 750 nm, and its place is only rough.", "r²SCAN misplaces the f levels of La, so the transitions from or to them are unreliable.", "The lowest plasmon is taken as the first energy at which ε₁ rises through zero with an ε₂ under 2, or under 5 if that zero is sharp. The strongest peak of energy loss can lie far higher. Over 8 eV ε₁ often grazes zero, so the plasmon can be many eV wide, and another zero could have counted. Its energy hasn't been tested against measurement."], "values": {"unscreened_plasma_energy_of_free_electrons_eV": 5.26, "least_unscreened_plasma_energy_over_polarisations_eV": 4.06, "polarisation_of_plasmon_and_onset": "across c", "lowest_plasmon_eV": 11.67, "interband_onset_eV": null, "reflectance_percent": {"450 nm": 40, "550 nm": 48, "633 nm": 61, "650 nm": 65}, "permittivity_at_633_nm": {"ε1": -7.1, "ε2": 8.3}, "dip_in_reflectance": {"wavelength_nm": 420, "reflectance_percent": 39}, "interband_ε2": {"0.5 eV": 68, "0.75 eV": 42, "1 eV": 33, "1.25 eV": 20, "1.5 eV": 16, "2 eV": 7.9, "3 eV": 9.0, "5 eV": 6.6}, "plasmonic_quality_−ε1/ε2_at_633_nm": 0.85, "colour_CIELAB": {"L*": 76, "a*": 5, "b*": 10, "C*": 11}, "sunlight_absorbed_by_an_opaque_piece_percent": 34, "daylight_through_a_10_nm_film_percent": 44, "width_of_hyperbolic_range_eV": 0.0, "absorption_of_a_small_sphere_in_water_um2_per_um3": {"400 to 700 nm": 27, "700 to 1350 nm": 4.5}, "mean_interband_ε2_from_800_to_2500_nm": 32}, "structure": {"cell": {"a": 4.557, "c": 27.233}, "sites": [["La", "3a", 0, 0, 0], ["Pd", "6c", 0, 0, 0.1356], ["Pd", "6c", 0, 0, 0.4008], ["In", "6c", 0, 0, 0.2453], ["Sn", "3b", 0, 0, 0.5]], "relaxed_in": "r²SCAN", "starting_structure": "a calculated one from the Alexandria database"}, "ground_state": {"method": "r²SCAN", "program": "dft", "energy_above_hull_meV_per_atom": 111, "magnetic_order": "none"}, "notes_on_the_results": {"notes": ["The free electrons' plasma energy is 5.26 eV (5.8 across c and 4.1 along c). The plasmon is given for light polarised across c, where the crystal conducts best. That polarisation's ε₁ first rises through zero at 2.64 eV, but with an ε₂ of 8.6 that is too damped to count as a plasmon. The lowest zero that is sharp, or has little loss, is the plasmon at 11.67 eV.", "Up to 8 eV, the mean ε₂ of the transitions between bands has local peaks of 9.7 at 3.3 eV and 6.3 at 6.5 eV. For light polarised across c, the ε₂ of the transitions between bands is already over 1 at 0.3 eV, the lowest energy that is looked at, so no onset is given. A clear window, in which it stays under 1 just above the plasmon, is looked for only where the plasmon lies under 5 eV.", "At 633 nm, depending on the polarisation, it reflects 58% across c and 68% along c, a contrast of 9 points by the unrounded values.", "The absorption of a small sphere of it in water has no strong, clear peak between 0.5 and 5 eV, but rises to 58 μm² per μm³ by 5 eV. The sphere's plasmon needs ε₁ near −3.5 and a small ε₂.", "From 2.64 eV to 3.30 eV, ε₁ is negative for one polarisation and positive for another, and that is the widest of several such stretches. But to count as hyperbolic it has to be larger in size than ε₂ in both, and no such range is 0.05 eV wide. Within that stretch it comes nearest at 2.90 eV, where ε is 1.1 + 9.2i across c and −0.92 + 7.6i along c."]}, "run_times": {"this_property": ["r²SCAN single point with independent-particle optics (8 atoms, 400 k-points, 144 bands, k·p interpolation between the k-points): 2.8 min on 4 vCPUs (Intel Xeon)."]}}